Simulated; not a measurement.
{"formula": "Na2ZnPd2O6", "space_group": "C2/m", "property": "refractive index and optical absorption", "method": {"name": "r²SCAN by independent particles, moved to HSE06's gap, without excitons, local fields, phonons or spin–orbit coupling", "program": "dft", "known_error": "In our tests on 54 crystals with direct gaps over 1.2 eV, it missed the refractive index measured below the gap by 3% on average, while Abbe numbers were about a quarter too high, and absorption near the edge was often only half the measured."}, "notes": ["If this gap lies between the filled and the empty d levels of Pd, excitations within that shell can absorb light far below it.", "The onsets share the error of HSE06's gap. We have no test on such crystals, and in our tests on nine compounds of Pd, Pt or Ir without moments, none an oxide, fluoride or chloride, HSE06 missed the measured gap by 0.3 eV on average, either way.", "Coordinates of k are in the reciprocal axes of the conventional cell.", "The remaining notes are on the crystal's structure and ground state.", "The gap of an oxide of Zn, Cd, In or tetravalent Sn in r²SCAN is often half the real one."], "values": {"refractive_index_at_long_wavelengths": 2.34, "electronic_permittivity": 5.48, "refractive_index_at_589_nm": 2.49, "refractive_index_at_589_nm_by_polarisation": {"perpendicular to the ab plane": 2.2, "along b": 2.62, "along a": 2.64}, "birefringence_at_long_wavelengths": 0.359, "birefringence_at_589_nm": 0.438, "abbe_number": 11, "onset_of_direct_absorption_at_1_per_μm_eV": 3.11, "onset_above_band_gap_eV": 0.09, "onset_of_direct_absorption_at_10_per_μm_eV": 3.51, "direct_absorption_at_589_nm_per_μm": 0, "efficiency_of_an_ideal_solar_cell_0.5_μm_thick_by_direct_absorption_percent": 3.2}, "structure": {"cell": {"a": 5.224, "b": 9.189, "c": 5.647, "beta": 107.57}, "sites": [["Na", "4g", 0, 0.1625, 0], ["Zn", "2c", 0, 0, 0.5], ["Pd", "4h", 0, 0.3346, 0.5], ["O", "4i", 0.275, 0, 0.3059], ["O", "8j", 0.2349, 0.1763, 0.6963]], "relaxed_in": "r²SCAN", "starting_structure": "a calculated one from the Alexandria database"}, "ground_state": {"method": "r²SCAN", "program": "dft", "energy_above_hull_meV_per_atom": 0, "magnetic_order": "none"}, "notes_on_the_results": {"notes": ["Every transition is moved up by 1.34 eV, which makes the least direct gap 3.11 eV, as in HSE06. The band gap in HSE06 is 3.03 eV, and without phonons nothing is absorbed between the two.", "The transition across r²SCAN's least direct gap, at a point near k = (0.74, 0, −0.34), is weak: its Kane energy 2|p|²/m is 0.13 eV, as a mean over polarisations. The first transition at that point whose mean Kane energy is 1 eV or more lies 1.91 eV higher.", "Some polarisation reaches 1 per μm at 3.11 eV, and at 3.26 eV all of them do, a spread of 0.16 eV. The first polarisation lies at 32° from a and the last along b, 90° apart.", "Up to 10 eV, the mean ε₂, smoothed by 0.1 eV, has peaks of 14 at 5.4 eV, 3.9 at 7.7 eV and 2.3 at 8.9 eV.", "Sunlight (AM1.5G) offers 1.7 mA/cm² above the band gap of 3.03 eV, of which a film 500 nm thick on a mirror, with no reflection at its front, absorbs 1.3 by direct transitions. With only the radiative loss of a perfect absorber with that gap, a film's efficiency would be 3.2%."]}, "run_times": {"this_property": ["HSE06 single point with band energies (11 atoms, 80 k-points, bands at 7 k-points): 20 s on 16 vCPUs (Intel Xeon).", "r²SCAN single point with independent-particle optics (11 atoms, 135 k-points, 92 bands, k·p interpolation between the k-points): 50 s on 4 vCPUs (AMD EPYC).", "r²SCAN single point with independent-particle optics (11 atoms, 135 k-points, 1 k-point for the optics, 26 empty bands): 18 s on 4 vCPUs (AMD EPYC).", "Together these used 9.9 vCPU-minutes."]}}